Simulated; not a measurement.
{"property": "capture of carriers at a defect's level", "host": "bixbyite In₂O₃", "formula": "In2O3", "space_group": "Ia-3", "defect": "N on a site of O next to Sn on a site of In", "symbol": "N_O–Sn_In", "level": "(+3/+2)", "lies_on": "site 2 of In's 2 kinds (6 O at a mean 2.19 Å in the crystal)", "series": ["Capture at the levels of N_O–Sn_In in bixbyite In₂O₃", "Capture at the (+3/+2) level of N_O in bixbyite In₂O₃, alone and with a neighbouring defect", "Capture at the (+3/+2) level of Sn_In in bixbyite In₂O₃, alone and with a neighbouring defect"], "method": "Every value is calculated by DFT, and not measured, in our plane-wave PAW DFT code. Each is under its method's name: the screened hybrid HSE06; DD-r²SCAN, which is r²SCAN with a share of 1/ε∞ = 0.232 of unscreened exact exchange; the middle-range hybrid HISS; or plain r²SCAN, whose gap is too narrow. The cell has 160 sites, on r²SCAN's lattice, with one mean-value k-point and smooth cutoffs centred on 510 eV (HSE06 and HISS) and 540 eV (DD-r²SCAN and r²SCAN). Each charge's start came from a search of many sites, shapes and spins in r²SCAN and HSE06, on an earlier build. HSE06 relaxed those starts. To find two states that a downhill path joins, one charge's structure is then given the other charge and relaxed. Each method relaxed both states at those spins, and followed each along the line through the minima, with closed shells kept unpolarised. Lower electronic states were searched for at both minima's structures, and not at the other points. The points take a looser SCF tolerance than the default, which moved a test's energy by under 0.2 meV. Where the carrier leaves its orbital on the defect, the difference of the two curves is extended as a straight line. Levels have Kumagai and Oba's correction (Phys. Rev. B 89, 195205), and count from that method's own band edges. The ions beyond the cell are added, as a second vibration that a point charge displaces, to the relaxation energies, Huang–Rhys factors, light, barriers and cross-sections. Cross-sections follow Alkauskas, Yan and Van de Walle (Phys. Rev. B 90, 075202), on each method's anharmonic curves. All take HSE06's electron–phonon coupling with the bands within 26 meV of the edge, uncorrected for the cell's charge, and a point charge's Sommerfeld factor at HSE06's harmonic mean mass. That analysis is by our own code. There is no spin–orbit coupling, dispersion term, vibrational entropy or narrowing of the gap by vibrations.", "lab_check": {"result": "This kind missed most of the marks that were set before it was compared with measurements. Only its levels passed. The figures are HSE06's, mostly for Si, Ge and GaN, and no gate oxide or silicon nitride was checked.", "levels": "Passed in HSE06 and DD-r²SCAN, and missed in the other two. 55 of 57 were found, and missed by 0.13 eV on average (10% of the gap), and by up to 0.67. DD-r²SCAN's missed by 0.13, HISS's by 0.18 and r²SCAN's by 0.28. Differences within a host missed by 0.14 eV, which is 90% of their mean size, though those over 0.2 eV had the right sign in 93% of pairs. The only three in oxides (Ga₂O₃ and ZnO) were all about 0.4 eV too shallow (34 to 71% of their depth). HSE06's gaps of GaN and AlN are 8% too narrow, and the other hybrids' 5 to 16% too wide. Oxides' gaps may be further off.", "relaxation_energies": "Missed. 20 were too large by 0.17 eV on average (53% of the measured mean), as an offset and not a factor, and the other hybrids' were larger still. In GaN about 0.07 eV of that comes from how the measured ones are defined. Changes within a host were good to 28%, and those over 0.1 eV had the right sign in 96% of pairs. Ten phonon energies were 37% too low, largely as they leave out the ions beyond the cell.", "light": "Missed. All 16 energies were too low, by 0.45 eV on average (17%; DD-r²SCAN's missed by 12% and HISS's by 11%) and by up to 1.3 in ZnO, though changes over 0.2 eV within a host all had the right sign. Ten widths in GaN were within 11% on average, but their order was unreliable.", "cross_sections": "Missed badly. 30 of 44 got a value. The 16 that release under three times their relaxation energy were off by a median factor of 10, and by up to 10⁵. The other 14 were off by a median factor of about 6,000, and by up to 10¹⁰ or more, nearly all too low, as were all 7 at attractive centres.", "barriers": "Missed. The cross-sections' own had a value for only 11, which missed by 0.02 eV on average, or as much as their size. Of the 16 classical barriers on the curves, 8 were under 0.1 eV, and the rest were 0.12 to 2.3 eV. So a high barrier or a small cross-section here doesn't show that the real capture is slow."}, "known_error": "A random sample, of 69 levels of 25 defects, was repeated in HSE06 in a cell about twice as large, at one k-point. In gaps over 2 eV the levels moved by 0.3% of the gap on average, the relaxation energies by 1.5% of their mean and the barriers by 5% of theirs. In narrower gaps those were 1.3%, 7% and 27%, the last mostly in a few cases. Cross-sections typically moved under twofold, but at worst by over 10⁵ (in Ge). By the later, fuller set of those repeats, about one in nine distances between the minima, and one in seven Huang–Rhys factors, moved by 10% or more. Searching 26 crossings in all coordinates changed their barriers by about 20% of their mean, and lowered 5 by over 0.1 eV. In a small cell, VASP's HSE06 repeated 172 sums of the two relaxation energies to 0.3% of their mean in the wider gaps, and to 0.5% in the narrower. In one more it ended in another electronic state, and was 55% higher. A barrier that rests on an extended curve is rough. Searching 61 defects again, with three times the random moves, found a lower state at 7 of their 183 stable charges (4%).", "definitions": "Q is the mass-weighted distance along the straight line from the higher charge's minimum (x = 0) to the lower's (x = 1). A charge's relaxation energy is its energy at the other's structure above its own minimum. Its phonon energy is from the cell's curvature along Q about that minimum, and its Huang–Rhys factor counts the phonons in its relaxation. A barrier on the curves is the least classical energy at which the two states meet, with the carrier at its band's edge. Tunnelling or a crossing off the line can make a real activation energy far lower, and a repulsive centre's field adds to it. Marcus's is (released − λ)²/4λ, for the mean relaxation energy λ, where the two are within twofold. A capture is inverted if it releases more than the final charge's relaxation energy. Light's energies are vertical ones, between the level and that band's edge. They're given where they lie in the gap and both charges keep the carrier on the defect, and don't show that it glows. A width is at half height, for a Gaussian. It takes one vibration along the line for all those in the cell, and so is narrower than they would give wherever soft and stiff ones both take part. A cross-section is for direct capture by many phonons alone, into one final structure, and is the coefficient over √(3kT/m), with the density-of-states mass. It leaves out capture through excited or hydrogen-like states, other vibrations, Auger capture and light, so a real one can be far larger. The carrier is taken to be in its band, though many oxides trap holes by themselves. A host's atom between the sites, with an empty site beside it, has sometimes just swung aside by about 1 Å, with its bonds whole. A small v is a vacancy.", "notes_with_values_in_HSE06_unless_they_name_another_method": ["In this host HSE06 traps a hole with no defect, about 0.12 eV from its band's edge. So a defect binds one only by as much as its level is deeper than that.", "Some of these results are doubtful; see the notes after them."], "band_gap_eV": {"HSE06": 2.6, "DD-r²SCAN": 3.52, "HISS": 3.55, "r²SCAN": 1.67}, "level_above_valence_band_eV": {"HSE06": 1.15, "DD-r²SCAN": 1.67, "HISS": 1.73, "r²SCAN": 0.38}, "distance_between_the_minima_u½Å": {"HSE06": 3.2, "DD-r²SCAN": 3.25, "HISS": 3.53, "r²SCAN": 2.88}, "longest_move_of_an_atom_Å": {"HSE06": 0.25, "DD-r²SCAN": 0.26, "HISS": 0.31, "r²SCAN": 0.21}, "part_of_each_relaxation_energy_from_ions_beyond_the_cell_eV": 0.22, "states": [{"charge": 3, "net_spin_μB": 1, "structure_in_HSE06": "One O lies between the sites, with 1 N at 1.36 Å, 3 In at 2.20 to 2.73 Å and 2 O at 2.85 Å. One N lies 0.71 Å from a 4-fold site of O, with 1 O at 1.36 Å, 1 Sn at 2.20 Å and 2 In at 2.33 to 2.43 Å. One Sn lies on a 6-fold site of In, with 5 O at 2.04 to 2.14 Å and 1 N at 2.20 Å. A 4-fold site of O is empty, 1.02 Å from the O, 2.36 Å from the N and 4.05 Å from the Sn.", "relaxation_is_a_rough_one_from_an_extended_curve_in": "r²SCAN", "relaxation_energy_eV": {"HSE06": 1.24, "DD-r²SCAN": 1.33, "HISS": 1.42, "r²SCAN": 1.03}, "phonon_energy_meV": {"HSE06": 30, "DD-r²SCAN": 30, "HISS": 28, "r²SCAN": 32}, "Huang_Rhys_factor": {"HSE06": 37.0, "DD-r²SCAN": 40.0, "HISS": 47.0, "r²SCAN": 29.0}}, {"charge": 2, "net_spin_μB": 0, "structure_in_HSE06": "One N lies 0.69 Å from a 4-fold site of O, with 1 O at 1.54 Å, 2 In at 2.14 to 2.29 Å and 1 Sn at 2.19 Å. One Sn lies on a 6-fold site of In, with 5 O at 2.04 to 2.15 Å and 1 N at 2.19 Å. Those two atoms are 2.19 Å apart. Of the host's other atoms, these have drawn apart: In–O from 2.23 to 3.20 Å.", "relaxation_energy_eV": {"HSE06": 1.35, "DD-r²SCAN": 1.42, "HISS": 1.51, "r²SCAN": 1.19}, "phonon_energy_meV": {"HSE06": 32, "DD-r²SCAN": 32, "HISS": 32, "r²SCAN": 32}, "Huang_Rhys_factor": {"HSE06": 39.0, "DD-r²SCAN": 40.0, "HISS": 43.0, "r²SCAN": 33.0}}], "electron_capture": {"reaction": "N_O–Sn_In(+3) + e⁻ → N_O–Sn_In(+2)", "centre": "attractive", "energy_released_eV": {"HSE06": 1.45, "DD-r²SCAN": 1.85, "HISS": 1.81, "r²SCAN": 1.29}, "barrier_rests_on_an_extended_curve_in": "HSE06, DD-r²SCAN and r²SCAN", "barrier_on_the_curves_eV": {"HSE06": 0.0, "DD-r²SCAN": 0.03, "HISS": 0.02, "r²SCAN": 0.0}, "Marcus's_barrier_eV": {"HSE06": 0.0, "DD-r²SCAN": 0.04, "HISS": 0.02, "r²SCAN": 0.01}, "emitted_light_eV": {"HSE06": 0.11, "DD-r²SCAN": 0.42, "HISS": 0.3, "r²SCAN": 0.1}, "absorbed_light_that_frees_the_carrier_eV": {"DD-r²SCAN": 3.18, "HISS": 3.24}, "doubts_on_the_cross_section": "An attractive centre often captures much faster through its hydrogen-like states.", "direct_multiphonon_cross_section_at_300_K_cm²": {"HSE06": 1e-14, "DD-r²SCAN": 4.4e-15, "HISS": 8.3e-15, "r²SCAN": 8.9e-15}, "its_range_among_the_hybrids_in_decades": 0.4, "in_HSE06": {"coupling_eV_per_u½Å": 0.0063, "coupling_taken_at": "N_O–Sn_In(+2)", "Sommerfeld_factor_at_300_K": 22.0, "coefficient_at_300_K_cm³_per_s": 2.5e-07, "cross_section_cm²": {"150 K": 2.3e-14, "450 K": 5.9e-15}, "its_activation_energy_near_300_K_eV": -0.03}}, "hole_capture": {"reaction": "N_O–Sn_In(+2) + h⁺ → N_O–Sn_In(+3)", "centre": "repulsive", "energy_released_eV": {"HSE06": 1.15, "DD-r²SCAN": 1.67, "HISS": 1.73, "r²SCAN": 0.38}, "barrier_on_the_curves_eV": {"HSE06": 0.0, "DD-r²SCAN": 0.03, "HISS": 0.02}, "Marcus's_barrier_eV": {"HSE06": 0.0, "DD-r²SCAN": 0.02, "HISS": 0.01, "r²SCAN": 0.12}, "emitted_light_eV": {"DD-r²SCAN": 0.34, "HISS": 0.31}, "absorbed_light_that_frees_the_carrier_eV": {"HSE06": 2.5, "DD-r²SCAN": 3.1, "HISS": 3.24, "r²SCAN": 1.57}, "doubts_on_the_cross_section": "A point charge overstates the repulsion of so heavy or weakly screened a carrier.", "direct_multiphonon_cross_section_at_300_K_cm²": {"HSE06": "under 1e-24", "DD-r²SCAN": "under 1e-24", "HISS": "under 1e-24", "r²SCAN": "under 1e-24"}, "in_HSE06": {"coupling_eV_per_u½Å": 0.005, "coupling_taken_at": "N_O–Sn_In(+3)", "Sommerfeld_factor_at_300_K": 2.3e-10}}, "agreement_between_methods": {"the_level_lies": {"in the gap's lower half": "HSE06, DD-r²SCAN, HISS and r²SCAN"}, "the_lower_barrier_on_the_curves_is": {"neither, within 0.05 eV or both too high": "HSE06, DD-r²SCAN and HISS", "the electron's": "r²SCAN"}, "the_electron's_capture_is": {"inverted": "HSE06, DD-r²SCAN, HISS and r²SCAN"}, "the_hole's_capture_is": {"not inverted": "HSE06 and r²SCAN", "inverted": "DD-r²SCAN and HISS"}, "range_of_λ_among_the_hybrids_as_percent_of_its_mean": 13}, "atoms_in_HSE06": {"orbital_that_takes_the_carrier": "By Löwdin's projections at x = 0.5 and one k-point, which can make like atoms differ, it has 52% on N1 (mostly p) and 24% on O1 (mostly p), and 1% on the half of the atoms that is furthest from the defect.", "bonds_and_near_distances_that_change_most_Å_from_+3_to_+2": ["O1–In4 2.729 → 2.389", "In1–N1 2.335 → 2.142", "O1–N1 1.364 → 1.544", "In5–N1 2.435 → 2.292", "In2–O1 2.401 → 2.278", "In6–O8 2.217 → 2.159"], "columns": "atom | place at x = 0, in Å from the defect's middle | move to x = 1, in Å | moments at x = 0 and 1, in μB | Bader charges likewise", "nearest_atoms": ["N1 | 0.17 0.73 -0.20 | -0.08 0.04 -0.05 | 0.56 0.00 | -0.57 -0.94", "Sn1 | 2.05 0.47 0.93 | -0.10 0.02 -0.04 | 0.01 0.00 | 2.50 2.48", "O1 | -0.73 -0.29 -0.23 | -0.23 -0.06 0.10 | 0.28 0.00 | -0.79 -0.94", "O2 | 3.11 -0.96 -0.06 | -0.03 0.01 0.00 | 0.00 0.00 | -1.31 -1.32", "O3 | 1.01 -1.00 1.91 | -0.01 0.00 0.01 | 0.00 0.00 | -1.31 -1.32", "O4 | 3.52 1.24 2.15 | -0.03 -0.01 -0.02 | 0.00 0.00 | -1.31 -1.31", "O5 | 2.99 1.71 -0.50 | -0.01 0.01 -0.01 | 0.00 0.00 | -1.31 -1.30", "O6 | 0.86 1.74 2.18 | -0.01 -0.01 0.07 | 0.04 0.00 | -1.30 -1.31", "In1 | -0.53 0.22 -2.37 | 0.05 0.02 0.12 | 0.03 0.00 | 1.95 1.94", "In2 | -0.44 -2.37 0.93 | -0.02 0.05 -0.02 | 0.00 0.00 | 1.97 1.98", "In3 | -2.80 -2.45 -1.75 | 0.02 0.03 -0.01 | 0.00 0.00 | 1.94 1.93", "In4 | -3.16 -0.05 0.98 | 0.09 -0.03 -0.04 | 0.01 0.00 | 1.96 1.97", "In5 | -0.58 2.78 0.88 | -0.01 -0.11 -0.04 | 0.02 0.00 | 1.95 1.93", "O7 | -4.06 -1.30 -0.54 | -0.01 -0.01 -0.01 | 0.00 0.00 | -1.30 -1.30", "O8 | -1.84 -1.33 2.17 | 0.00 -0.03 0.09 | 0.01 0.00 | -1.29 -1.30", "In6 | -3.40 -2.34 3.39 | 0.00 0.00 0.01 | 0.00 0.00 | 1.98 1.98"]}, "curves_in_HSE06": {"columns": "x | Q in u½Å | the cell's energy in eV above its own minimum, of N_O–Sn_In(+3) | of N_O–Sn_In(+2). Brackets mark a point that the curve leaves out, as one charge's electrons are changing their state there or before it, and a dash one that wasn't obtained.", "points": ["-1.49 | -4.77 | (2.486) | –", "-1.10 | -3.53 | 1.405 | –", "-0.73 | -2.34 | 0.608 | (2.684)", "-0.36 | -1.16 | 0.146 | (1.933)", "0.00 | 0.00 | 0.000 | 1.123", "0.25 | 0.80 | 0.067 | 0.644", "0.50 | 1.60 | 0.264 | 0.292", "0.75 | 2.40 | 0.584 | 0.075", "1.00 | 3.20 | 1.018 | 0.000", "1.34 | 4.30 | (1.756) | 0.151", "1.68 | 5.38 | (2.367) | 0.618", "2.01 | 6.43 | – | 1.425", "2.33 | 7.46 | – | 2.636"]}, "host_crystal": {"primitive_cell_Å": ["5.0785 5.0785 5.0785", "5.0785 -5.0785 -5.0785", "-5.0785 5.0785 -5.0785"], "supercell_matrix": [[-1, 1, 0], [-1, -1, -2], [-1, -2, -1]], "nearest_image_Å": 14.4, "means_over_directions_in_r²SCAN": {"optical_permittivity": 4.31, "static_permittivity": 10.5, "mean_longitudinal_optical_phonon_meV": 70}, "masses_of_one_band_and_valley_in_HSE06": {"electron": {"density_of_states": 0.22, "harmonic_mean": 0.22}, "hole": {"density_of_states": 5.0, "harmonic_mean": 4.4}}}, "notes_on_the_results": {"notes_with_values_in_HSE06_unless_they_name_another_method": ["This N_O–Sn_In(+2) lies 0.03 eV above the lowest that was found at that charge, which lies on site 1 of In's 2 kinds (6 O at a mean 2.18 Å in the crystal). The level between the two charges' lowest states, which needs a change of site, is at 1.13 eV from the valence band's edge.", "In the search for starts this pair at +3 and +2 lay above its separated parts at every Fermi level, so there it isn't bound, and would last only while they can't move."]}, "run_times": ["HSE06 relaxation and search for lower electronic states in our DFT code, 3 runs (160 atoms): 24 to 31 s each on one H100.", "HSE06 in our DFT code: both charges' relaxations, the points of both curves, and the searches for lower electronic states (160 atoms): 196 s on one H100.", "HSE06 relaxation of the perfect supercell, and band edges in the primitive cell, in our DFT code (160 atoms): 18 s on one H200.", "HSE06 electron–phonon couplings with the band edges in our DFT code (160 atoms): 252 s on one H100.", "DD-r²SCAN in our DFT code: both charges' relaxations, the points of both curves, and the searches for lower electronic states (160 atoms): 308 s on one H100.", "DD-r²SCAN relaxation of the perfect supercell, and band edges in the primitive cell, in our DFT code (160 atoms): 17 s on one H100.", "HISS in our DFT code: both charges' relaxations, the points of both curves, and the searches for lower electronic states (160 atoms): 287 s on one H100.", "HISS relaxation of the perfect supercell, and band edges in the primitive cell, in our DFT code (160 atoms): 38 s on one H200.", "r²SCAN in our DFT code: both charges' relaxations, the points of both curves, and the searches for lower electronic states (160 atoms): 1,036 s on 32 vCPUs (Intel Xeon 6975P-C).", "r²SCAN relaxation of the perfect supercell, and band edges in the primitive cell, in our DFT code (160 atoms): 28 s on 32 vCPUs (AMD EPYC)."]}